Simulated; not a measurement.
{"formula": "K2CuCr2O8·2H2O", "space_group": "P-1", "property": "relaxed structure and formation energy", "method": {"name": "r²SCAN", "program": "dft", "known_error": "On oxides and halides in our tests, it missed measured formation enthalpies by 0.07 eV per atom and volumes by 1% on average. Its competing phases and elements may have used any of our builds. Put on one zero, their energies agreed within 0.13 meV per atom in nine of ten, but about one magnetic run in fifty ended in another state."}, "notes": ["The hull is built from a list of measured and predicted phases of these elements, in the same method. Most of those were relaxed by a learned potential and then loosely by DFT, which in a few left the potential's cell as it was.", "In our tests the cohesive energies of 22 transition metals missed by 0.4 eV per atom on average, and a compound carries its elements' errors in proportion.", "The formation energy leaves out zero-point energy, which matters with so much hydrogen.", "A label such as O1 counts that element's sites, in the structure's order.", "Our list of phases has no other structure of this formula, so none was compared.", "Its gap is called direct or indirect in the zone of the magnetic cell, which is twice as large as the crystal's primitive cell and folds its bands.", "r²SCAN can choose the wrong magnetic order, or give one to a crystal that really has none."], "caution": "Some of these results are doubtful; see the notes after them.", "values": {"formation_energy_eV_per_atom": -1.594, "energy_above_hull_meV_per_atom": 0, "cohesive_energy_eV_per_atom": 4.24, "band_gap_eV": 1.53, "gap_is_direct": true, "least_direct_gap_eV": 1.53, "density_g_per_cm3": 2.96, "volume_Å3_per_atom": 12.11, "magnetic_order": "antiferromagnetic", "kind_of_order_is_decided_in_this_method": true, "net_moment_μB_per_formula_unit": 0.0, "dimensions_of_bonding": 3, "is_polar": false, "nearest_neighbours_Å": {"O–H": 0.99, "Cr–O": 1.61, "Cu–O": 1.94, "K–O": 2.68}, "neighbours": {"K": "8 O at 2.68 to 2.90 Å [1 more O at 3.43 Å]", "Cu": "6 O (2 at 1.94, 2 at 1.98 and 2 at 2.41 Å) [CuO₆ octahedron, uneven bonds]", "Cr": "4 O at 1.61 to 1.68 Å [CrO₄ tetrahedron]", "O1": "2 H at 0.99 Å (106° apart), 1 Cu at 1.98 Å and 1 K at 2.77 Å", "O2": "1 Cr at 1.68 Å, 1 Cu at 1.94 Å (Cr–O–Cu 132°) and 2 K at 2.77 and 2.90 Å", "O3": "1 Cr at 1.66 Å and 1 K at 2.81 Å", "O4": "1 Cr at 1.61 Å and 2 K at 2.68 and 2.74 Å", "O5": "1 Cr at 1.63 Å, 1 Cu at 2.41 Å (Cr–O–Cu 140°) and 2 K at 2.79 and 2.82 Å", "H1 and H2": "1 O at 0.99 Å, facing 1 O at 1.71 to 1.74 Å (O–H···O 162 to 163°)"}, "shortest_distances_of_other_pairs_Å": {"Cu–Cr": 3.31, "K–Cr": 3.41, "K–Cu": 3.83}, "lowest_mixture_of_other_formulas": [{"formula": "K2Cr2O7", "space_group": "C2/c", "share_of_atoms": 0.579, "formation_energy_eV_per_atom": -2.031, "structure_is_from": "the Materials Project"}, {"formula": "H2O", "space_group": "Cmc2_1", "share_of_atoms": 0.316, "formation_energy_eV_per_atom": -1.045, "structure_is_from": "the Materials Project"}, {"formula": "CuO", "space_group": "C2/c", "share_of_atoms": 0.105, "formation_energy_eV_per_atom": -0.771, "structure_is_from": "the Materials Project"}], "energy_above_that_mixture_meV_per_atom": -7}, "structure": {"cell": {"a": 5.794, "b": 6.215, "c": 7.365, "alpha": 110.48, "beta": 95.42, "gamma": 107.99}, "sites": [["K", "2i", 0.3488, 0.6998, 0.2411], ["Cu", "1a", 0, 0, 0], ["Cr", "2i", 0.3062, 0.6605, 0.7646], ["O", "2i", 0.0598, 0.9865, 0.2642], ["O", "2i", 0.0879, 0.7119, 0.8913], ["O", "2i", 0.2134, 0.3608, 0.6277], ["O", "2i", 0.3489, 0.8147, 0.6271], ["O", "2i", 0.433, 0.2596, 0.0783], ["H", "2i", 0.068, 0.14, 0.7097], ["H", "2i", 0.106, 0.142, 0.3827]], "relaxed_in": "r²SCAN", "before_relaxation": {"source": "a calculated one from the Open Quantum Materials Database", "space_group": "P-1", "cell": {"a": 5.72, "b": 6.136, "c": 7.198, "alpha": 108.87, "beta": 97, "gamma": 108.35}, "sites": [["K", "2i", 0.346, 0.6951, 0.2366], ["Cu", "1a", 0, 0, 0], ["Cr", "2i", 0.3133, 0.6606, 0.7593], ["O", "2i", 0.0601, 0.9788, 0.2657], ["O", "2i", 0.0929, 0.7052, 0.8878], ["O", "2i", 0.2208, 0.3567, 0.6158], ["O", "2i", 0.3525, 0.8252, 0.6202], ["O", "2i", 0.4151, 0.2576, 0.0761], ["H", "2i", 0.0729, 0.1488, 0.7047], ["H", "2i", 0.1183, 0.1393, 0.3873]]}}, "notes_on_the_results": {"notes": ["DFT reaches this structure both by itself and after a learned potential has taken the relaxation's first steps. No distortion of lower symmetry was looked for, except any that an order of spins or orbitals brings, so the crystal may be unstable against one.", "The lowest orders that were compared lie within 1 meV per magnetic atom of each other, so in this method the crystal would order only below about 10 K, if at all, unless other pairs of spins couple more strongly.", "Through its 6 O, Cu shares corners with 4 Cr. Through its 4 O, Cr shares corners with 2 Cu. That count leaves out K.", "The formation energy is relative to bcc K, fcc Cu, antiferromagnetic bcc Cr, O₂ molecules and H₂ molecules.", "Without a U, the gap in r²SCAN of a compound with moments on an open d shell can be several times too narrow."]}, "run_times": {"relaxation_and_ground_state": ["The learned potential PET-OMat, first guess at the structure, which DFT may not use (19 atoms): 9 s on 4 vCPUs (Intel Xeon).", "r²SCAN single point, 15 runs (spin-polarised): from 4 s (19 atoms, 48 k-points, light settings) to 23 s (38 atoms, 105 k-points) on 16 vCPUs, summing to 3.6 min.", "r²SCAN single point (19 atoms, 48 k-points, light settings): 11 s on 4 vCPUs (Intel Xeon).", "r²SCAN relaxation, 2 runs (19 atoms, spin-polarised): 11 s (48 k-points, 7 steps) and 20 s (36 k-points, 6 steps) on 16 vCPUs.", "r²SCAN single point with band energies, 2 runs (38 atoms, 105 k-points, spin-polarised): 61 s (bands at 54 k-points) and 74 s (bands at 115 k-points) on 16 vCPUs (Intel Xeon).", "Together these used 1.7 vCPU-hours."]}}